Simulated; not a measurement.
{"formula": "SrCrN2", "space_group": "Cmce", "property": "altermagnetism and spin splitting", "method": {"name": "r²SCAN", "program": "dft", "known_error": "Its classing of a given order agreed with a second analysis for all 137 antiferromagnets in our tests, so it is as sure as the calculated order and structure."}, "notes": ["In the calculated order, spins are opposed in all of the Cr–Cr pairs at 2.46 Å and in none at 3.24 Å. The real crystal's pattern can be another.", "The remaining notes are on the crystal's structure and ground state.", "r²SCAN can give a metal moments that are too large, or that the real one lacks, and can choose the wrong order."], "caution": "The crystal's structure or ground state is in some doubt; see the notes after the results.", "values": {"is_altermagnet": false, "largest_spin_moment_within_a_sphere_μB": 1.08, "best_other_order_less_best_altermagnet_meV_per_magnetic_atom": -167}, "structure": {"cell": {"a": 5.626, "b": 11.215, "c": 7.399}, "sites": [["Sr", "8f", 0, 0.1694, 0.0712], ["Cr", "8f", 0, 0.058, 0.6409], ["N", "8e", 0.25, 0.3763, 0.25], ["N", "8f", 0, 0.1072, 0.402]], "relaxed_in": "r²SCAN", "starting_structure": "a guess, made by putting other elements into a structure that a learned potential had relaxed, and scaling its cell"}, "ground_state": {"method": "r²SCAN", "program": "dft", "energy_above_hull_meV_per_atom": 92, "magnetic_order": "antiferromagnetic"}, "notes_on_the_results": {"notes": ["It isn't an altermagnet, since a translation takes one spin's atoms to the other's, which makes the two spins' bands the same at every k-point. Of the orders that were searched, the best altermagnet lies 167 meV per Cr higher. That compares the best order of each sort on the structure and k-points of the search's rougher runs, and so leaves out what each gains by relaxing.", "The remaining notes are on the crystal's structure and ground state.", "Another structure of this formula, one from the Materials Project in space group P2_1/c, lies 9 meV per atom below the crystal.", "The ground state's bands, in r²SCAN, touch or overlap only slightly, and that functional can close a real gap."]}}